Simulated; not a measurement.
{"material": "amorphous B₇₄N₂₆ at 2.911 g/cm³", "nominal_atomic_percent": {"B": 74.0, "N": 26.0}, "how_its_cells_were_made": "Learned potentials (NEPs) cooled 6 melts of about 100 atoms (starting temperature 3700 to 4400 K) at 8.2 to 37 K/ps, at the stated density. Of several coolings of each, the amorphous one of lowest energy was annealed by the learned potential PET-MAD. The amorphous ones were 6 from NEP89. VASP, in r²SCAN+rVV10 without spin, then relaxed each glass's atoms at 0 K. Springs hindered gas molecules from forming while it was hot. The density is an input. So fast a quench leaves far more dangling bonds than a real film has, and the composition may really crystallise or unmix.", "cell": "Number 5 of 6. One cell's values scatter about the glass's.", "atoms_in_the_cell": {"B": 74, "N": 26}, "structure": {"method": "A learned potential's quench, last relaxed in r²SCAN+rVV10 by our DFT code.", "cubic_cell_side_angstrom": 8.724, "positions_angstrom": {"B": [[6.09, 4.85, 1.23], [2.75, 3.63, 8.05], [6.88, 3.01, 5.43], [2.43, 5.34, 3.15], [4.17, 3.15, 7.32], [5.49, 8.7, 0.6], [8.27, 0.18, 1.39], [3.22, 4.23, 0.88], [7.11, 7.7, 6.23], [8.7, 1.43, 3.8], [4.13, 0.41, 1.89], [6.06, 3.55, 3.96], [4.16, 0.53, 4.52], [6.7, 1.48, 7.4], [1.83, 4.86, 6.28], [1.59, 4.31, 1.74], [4.49, 5.23, 1.63], [5.26, 3.93, 5.42], [3.17, 3.03, 2.22], [7.39, 0.95, 2.47], [4.33, 7.07, 3.13], [0.88, 7.94, 1.65], [8.2, 5.04, 6.3], [1.13, 6.95, 0.24], [3.99, 4.91, 7.5], [0.67, 4.11, 0.08], [7.87, 4.85, 0.12], [5.67, 4.72, 6.87], [2.05, 7.92, 2.81], [7.33, 7.27, 7.81], [7.7, 2.52, 1.9], [4.84, 7.03, 5.6], [0.21, 3.06, 3.11], [3.06, 2.01, 8.15], [7.87, 5.88, 3.55], [2.98, 7.04, 7.01], [3.62, 7.45, 0.7], [1.43, 4.16, 3.9], [0.5, 8.62, 0.15], [8.63, 0.83, 5.34], [7.64, 5.57, 1.86], [4.49, 4.51, 4.02], [4.91, 2.46, 3.08], [0.43, 1.44, 7.84], [6.35, 6.61, 1.57], [6.62, 7.12, 3.95], [8.47, 4.32, 4.22], [5.88, 0.21, 2.5], [0.64, 2.8, 1.31], [3.36, 1.61, 1.03], [0.85, 3.02, 6.2], [8.66, 8.62, 2.97], [4.92, 7.12, 8.39], [7.39, 4.17, 2.96], [7.16, 5.58, 7.37], [2.52, 7.51, 4.63], [6.2, 3.26, 2.28], [0.48, 5.57, 1.04], [2.03, 1.64, 2.08], [4.72, 2.22, 8.67], [4.39, 0.28, 7.27], [3.09, 2.69, 4.92], [1.78, 0.8, 3.54], [6.34, 4.46, 8.37], [1.53, 1.41, 0.49], [4.78, 3.2, 1.3], [5.11, 1.47, 5.62], [2.21, 0.69, 6.11], [7.93, 3.08, 0.27], [8.33, 7.43, 4.08], [3.74, 5.83, 0.17], [0.64, 5.92, 4.35], [4.44, 5.42, 5.74], [0.68, 7.33, 6.4]], "N": [[7.85, 2.02, 8.0], [8.22, 3.7, 5.64], [3.68, 3.21, 3.61], [5.49, 0.96, 8.18], [6.27, 7.41, 0.25], [8.4, 8.05, 5.51], [4.75, 0.97, 3.17], [1.38, 3.94, 7.47], [6.51, 1.69, 5.99], [3.09, 5.59, 6.46], [3.45, 7.8, 2.13], [6.18, 7.39, 5.24], [2.72, 1.21, 4.75], [3.96, 7.71, 4.49], [1.91, 3.62, 5.26], [0.67, 5.84, 5.89], [4.0, 5.55, 3.01], [1.89, 6.57, 3.73], [4.44, 7.56, 7.0], [5.79, 7.35, 2.77], [0.83, 1.44, 6.4], [0.19, 7.5, 7.87], [2.58, 6.91, 8.52], [4.34, 2.75, 5.85], [3.16, 0.91, 7.21], [2.05, 7.85, 6.04]]}}, "density": {"method": "It's an input.", "g_per_cm3": 2.91}, "pressure": {"method": "The static pressure at that density, in r²SCAN+rVV10 by our DFT code.", "known_error": "It was within 1.5 GPa of VASP's in 19 films. It depends on the quench, and isn't a prediction of a deposited film's stress.", "caution": "Some of these results are doubtful; see the notes after them.", "gpa": 13.1, "notes_on_the_results": {"caution": ["At this density the quenched network is strongly compressed, so the values below aren't those of a film that is free of stress."]}}, "thermal_conductivity": {"method": "Calculated by the harmonic theory of Allen and Feldman, in r²SCAN+rVV10 without spin, by our plane-wave PAW DFT code. That relaxed the cell's atoms again at its volume, to 0.003 eV/Å, and found its force constants by perturbation theory, at 500 eV and the k-point (¼, ¼, ¼). They were interpolated to 4×4×4 wavevectors, with the long-ranged forces of the Born charges. A mode's diffusivity sums its couplings to the others by the heat flux, and we gave that sum's delta function a Gaussian's standard deviation of 2.4 meV, which is four spacings of the lower half of the modes. The modes have Bose–Einstein statistics, and the structure is frozen at every temperature. Anharmonicity, the long free paths of sound waves, any electrons' heat and a film's interfaces are left out.", "known_error": "It failed its check, and can read far too low. For 17 films of silicon nitride, silicon and carbon at room temperature, it gave a median 0.7 of the measured value, and 0.4 to 1.0 for eight in ten. It told them apart no better than one constant does. Hydrogenated silicon came out at a third of the measured value, and a bulk diamond-like carbon at under a tenth. Three carbon films read 0.8 to 1.5 at room temperature, and 0.4 to 0.9 at 100 K.", "cautions": ["Some of these results are doubtful; see the notes after them."], "at_300_k_w_per_m_k": 1.98, "along_x_y_and_z_at_300_k_w_per_m_k": [1.9, 1.92, 2.1], "by_temperature_w_per_m_k": {"100 K": 0.479, "150 K": 0.903, "200 K": 1.32, "250 K": 1.68, "300 K": 1.98, "400 K": 2.4, "500 K": 2.66, "600 K": 2.83}, "notes_on_the_results": {"cautions": ["In this cell, halving or doubling the Gaussian changes the value at 300 K by 11%.", "In this cell, halving or doubling the Gaussian changes the value at 100 K by 34%."]}}, "dielectric_response": {"method": "Perturbation theory in r²SCAN+rVV10 by our DFT code, on a shifted 2×2×2 mesh, with the ions' part from the harmonic modes at Γ. One soft mode can dominate that part in a cell.", "known_error": "These weren't checked against measurements, and defect levels in a quenched cell's gap can inflate them. In 16 cells the electronic constant was a median 7% above that of a method in VASP, and the static one 11%.", "electronic_dielectric_constant": 13.7, "static_dielectric_constant": 22.2, "mean_born_charges_e": {"B": 0.79, "N": -2.26}}, "run_times": ["r²SCAN+rVV10 relaxation, perturbation theory with a field and Allen–Feldman sums in our DFT code (100 atoms): 332 s on 16 vCPUs (AMD EPYC)."]}